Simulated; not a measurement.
{"formula": "Cs2Pb(SeO3)2", "space_group": "R-3m", "property": "electric field gradients and quadrupole couplings", "method": {"name": "r²SCAN", "program": "dft", "known_error": "In our tests on 74 crystals, 83 quadrupole couplings of various elements lay typically 10% from the measured ones, and within 25% four times in five, though small ones can be far off."}, "notes": ["The gradients are for atoms at rest. Vzz is the tensor's principal value of largest size. A coupling is the size of eQVzz/h, for the isotope's tabulated quadrupole moment Q (Stone, IAEA, INDC(NDS)-0833, 2021).", "Spin–orbit coupling is left out, which can move the gradients at and beside Pb. In our tests it moved some heavy elements' by next to nothing, and Bi's in Bi₂Se₃ by over half.", "We haven't compared a gradient at Pb with measurement, so the known error doesn't cover it.", "The remaining notes are on the crystal's structure and ground state.", "The gap in r²SCAN is typically 20 to 30% too narrow, by our tests.", "With spin–orbit coupling a gap in r²SCAN is usually too narrow, so it needn't be nearer the real one than the gap without."], "structure": {"cell": {"a": 6.082, "c": 21.251}, "sites": [["Cs", "6c", 0, 0, 0.1995], ["Pb", "3a", 0, 0, 0], ["Se", "6c", 0, 0, 0.3781], ["O", "18h", 0.1468, 0.8532, 0.5885]], "relaxed_in": "r²SCAN", "starting_structure": "a calculated one, made by putting other elements into a structure from the Materials Project or the Crystallography Open Database and relaxing it with the learned potential PET-OMat"}, "values": {"sites": {"Cs": {"Vzz_1e21_V_per_m2": 1.74, "asymmetry": 0.0, "isotope": "133Cs", "quadrupole_coupling_size_MHz": 0.144, "highest_NQR_line_MHz": 0.031}, "Pb": {"Vzz_1e21_V_per_m2": 0.33, "asymmetry": 0.0}, "Se": {"Vzz_1e21_V_per_m2": -33.6, "asymmetry": 0.0}, "O": {"Vzz_1e21_V_per_m2": 13.4, "asymmetry": 0.05, "Vzz_axis": "towards a neighbouring Se", "isotope": "17O", "quadrupole_coupling_size_MHz": 8.3, "highest_NQR_line_MHz": 2.49}}}, "ground_state": {"method": "r²SCAN", "program": "dft", "energy_above_hull_meV_per_atom": 0, "magnetic_order": "none"}, "notes_on_the_results": {"notes": ["Among the atoms of O, Vzz lies along 3 different directions.", "By Löwdin's projections, O's p orbital along the axis of Vzz holds 1.39 electrons, and the two across it 1.77 each on average. These counts move charge from anions to cations, so they compare only between sites with like neighbours, and to about 0.03 electron. In our tests such counts followed large changes of a gradient, but not always those of about 10%."]}, "run_times": {"this_property": ["r²SCAN single point with electric field gradients (11 atoms, 196 k-points): 17 s on 4 vCPUs (Intel Xeon).", "r²SCAN single point (11 atoms, 196 k-points): 15 s on 4 vCPUs (AMD EPYC).", "Together these used 2.1 vCPU-minutes."]}}